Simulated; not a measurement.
{"formula": "CaInSn2", "space_group": "P4/mmm", "property": "relaxed structure and formation energy", "method": {"name": "r²SCAN", "program": "dft", "known_error": "On alloys and other crystals with few anions or none in our tests, it missed measured formation enthalpies by 0.05 eV per atom and volumes by 1.5% on average. Its competing phases and elements may have used any of our builds. Put on one zero, their energies agreed within 0.13 meV per atom in nine of ten, but about one magnetic run in fifty ended in another state."}, "notes": ["A learned potential took the relaxation's first steps, and DFT finished it. No distortion of lower symmetry was looked for, except any that an order of spins or orbitals brings, so the crystal may be unstable against one.", "The values with spin–orbit coupling rest on a further run, with no atom moved. All the others leave it out.", "The hull is built from a list of measured and predicted phases of these elements, in the same method. Most of those were relaxed by a learned potential and then loosely by DFT, which in a few left the potential's cell as it was.", "The states at the Fermi level are averaged over about 0.1 eV.", "The formation energy is relative to fcc Ca, tetragonal In and grey Sn.", "Our list of phases has no other structure of this formula, so none was compared.", "r²SCAN puts grey tin, the reference for Sn, about 0.1 eV per atom too far below white tin, the metal (against the real difference in Mehl et al., arXiv:2010.07168). So a metal's formation energy can be about 0.1 eV too high for each Sn atom, as our fit to measured intermetallics also finds, with a wide scatter. That changes its energy above the hull only where elemental Sn is a competing phase."], "structure": {"cell": {"a": 4.791, "c": 4.589}, "sites": [["Ca", "1a", 0, 0, 0], ["In", "1c", 0.5, 0.5, 0], ["Sn", "2e", 0, 0.5, 0.5]], "relaxed_in": "r²SCAN", "before_relaxation": {"source": "a calculated one from the Alexandria database", "space_group": "P4/mmm", "cell": {"a": 4.804, "c": 4.657}, "sites": [["Ca", "1a", 0, 0, 0], ["In", "1c", 0.5, 0.5, 0], ["Sn", "2e", 0, 0.5, 0.5]]}}, "values": {"formation_energy_eV_per_atom": -0.381, "energy_above_hull_meV_per_atom": 47, "cohesive_energy_eV_per_atom": 3.13, "band_gap_eV": 0.0, "states_at_fermi_level_per_eV_per_atom": 0.43, "unenhanced_sommerfeld_coefficient_mJ_per_K2_per_mol_of_atoms": 1.02, "density_g_per_cm3": 6.19, "volume_Å3_per_atom": 26.33, "magnetic_order": "none", "formation_energy_with_spin_orbit_eV_per_atom": -0.381, "band_gap_with_spin_orbit_eV": 0.0, "states_at_fermi_level_with_spin_orbit_per_eV_per_atom": 0.44, "dimensions_of_bonding": 3, "is_polar": false, "nearest_neighbours_Å": {"Ca–Sn": 3.32, "In–Sn": 3.32}, "neighbours": {"Ca": "8 Sn at 3.32 Å and 4 In at 3.39 Å [cuboctahedron]", "In": "8 Sn at 3.32 Å and 4 Ca at 3.39 Å", "Sn": "4 Ca at 3.32 Å, 4 In at 3.32 Å and 4 Sn at 3.39 Å [cuboctahedron]"}, "lowest_mixture_of_other_formulas": [{"formula": "CaIn2", "space_group": "P6_3/mmc", "share_of_atoms": 0.375, "formation_energy_eV_per_atom": -0.594, "structure_is_from": "the Materials Project"}, {"formula": "CaSn2", "space_group": "R-3m", "share_of_atoms": 0.375, "formation_energy_eV_per_atom": -0.548, "structure_is_by_analogy": true}, {"formula": "Sn", "share_of_atoms": 0.25}], "energy_above_that_mixture_meV_per_atom": 47}, "notes_on_the_results": {"notes": ["The relaxed crystal is itself among the listed phases, one from Alexandria.", "No moments survive from a start with parallel spins."]}, "run_times": {"relaxation_and_ground_state": ["The learned potential PET-MAD, first guess at the structure, which DFT may not use (4 atoms): 11 s on 4 vCPUs (AMD EPYC).", "r²SCAN single point, 3 runs (4 atoms): from 4 s (288 k-points, light settings) to 8 s (5×5×5 k-mesh, spin-polarised) on 4 vCPUs (AMD EPYC), summing to 18 s.", "r²SCAN relaxation (4 atoms, 360 k-points, 5 steps): 12 s on 4 vCPUs (AMD EPYC).", "r²SCAN relaxation (4 atoms, 1,960 k-points, 6 steps): 20 s on 16 vCPUs (Intel Xeon).", "r²SCAN single point with band energies (4 atoms, 384 k-points, bands at 207 k-points): 9 s on 4 vCPUs (AMD EPYC).", "r²SCAN single point with density of states (4 atoms, 1,372 k-points): 16 s on 4 vCPUs (AMD EPYC).", "r²SCAN+SOC single point with density of states (4 atoms, 1,372 k-points): 15 s on 16 vCPUs (AMD EPYC).", "Together these used 14 vCPU-minutes."]}}